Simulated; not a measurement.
{"fragment": "Al(N(CH3)2)(CH3)", "formula": "AlC3H9N", "face": "Mo(111)", "about": "Part of a network of reactions for the thermal atomic layer deposition of Mo on itself. The slab was cut from the crystal at rev-vdW-DF2's lattice (a = 3.149 Å), and is 9.7 Å thick, with its lowest 50% of atoms held. In rev-vdW-DF2 its surface energy is 8% above that of the lowest face that was tried, (110). In rev-vdW-DF2's tests of this slab with Cl, CO and an adatom, a finer k-mesh than the energies' moved an energy of adsorption by up to 0.03 eV (1.5%), a wider cell (where the site was the same) by 0.010 eV (0.6%), and more held layers by 0.06 eV (3.7%), where the percentages are of those energies' mean size.", "method": "Plane-wave PAW DFT. rev-vdW-DF2 made the structures and vibrations, from starts that learned potentials proposed, and r²SCAN+rVV10, optB88-vdW and RPBE are single points on those structures. optB88-vdW is close kin to rev-vdW-DF2, so their agreement shows little, and RPBE has no dispersion, so it binds large fragments too weakly. A star marks what is adsorbed. Each fragment is alone in its cell on a clean face, where a film that grows is crowded and rough. Energies are electronic, with no zero-point energy unless they say so. The slab is Mo84, with its lowest 42 atoms held, in a cell of 1.20 nm² by 27.5 Å, with a dipole correction. Its k-mesh is 2×2 shifted for structures and 3×3 shifted for energies, which are extrapolated from a Gaussian smearing of 0.2 eV. Each energy had a search for lower electronic states. rev-vdW-DF2's also tested for a magnet, and the other methods have spin only where it found one. Free molecules and solids were relaxed in rev-vdW-DF2 too, in cells and meshes of their own, and each method has one cutoff for them and the slab. Atoms count as bonded within 1.22 times the sum of their covalent radii plus 0.1 Å, and hollows of different stacking aren't told apart. Wavenumbers are with the slab held still, so by the reduced mass the stretch of a bond to one of its atoms is too low, by up to about half where that atom is much the lighter.", "search": "The learned potential PET-MAD relaxed 112 starts, which were made by docking it at random sites. It then tried 96 changes to the lowest. Another learned potential relaxed 144 more starts. DFT relaxed 3 of the proposed structures.", "known_errors": ["Against 9 binding energies of H, O and small molecules on Ru, Rh and Ir, derived from measurements, the mean absolute error was 0.33 eV (29% of the mean size) in rev-vdW-DF2, 0.49 (43%) in r²SCAN+rVV10, 0.33 (29%) in optB88-vdW and 0.29 (25%) in RPBE. In rev-vdW-DF2, all of them were too strong. RPBE's error is mostly that of NH₃ and two alkanes, which it binds too weakly or not at all. In rev-vdW-DF2, 7 differences between them of over 0.2 eV (0.61 on average) were 25% off, and 100% had the right sign. So rev-vdW-DF2 missed our pass mark (0.2 eV and 25%, with differences under 50% off and 85% right in sign). Trends between faces are barely tested. No measured case had a halogen, a precursor or a large ligand, or was on Mo or a compound.", "In all 26 whole reactions that were checked against tabulated enthalpies (of metal halides, carbonyls and RuO₄), all four methods put the way from the gaseous precursor to the film too far uphill, by a mean 1.6 to 1.9 eV a molecule (47% to 57% of the mean size). Their spread doesn't show this error, and how it's shared among the steps is unknown.", "A random 75 early fragments were searched again, about three times as hard and from another seed. In rev-vdW-DF2 that found a state over 0.1 eV lower (3% of a mean formation energy) in 6 of them, by at most 0.8 eV. The larger ones among them had had about 50 to 65 starts on PET-MAD, where later ones have 112."], "first_starts_that_became_something_else_on_PET-MAD": {"Al(CH3)* + N(CH3)2*": 4, "Al(N(CH3)2)* + CH3*": 3, "Al* + N(CH3)2* + CH3*": 1}, "formation_energy_eV": {"reaction": "Al(solid) + 3 CH4(g) + NH3(g) → Al(N(CH3)2)(CH3)* + 3 H2(g)", "rev-vdW-DF2": -0.71, "r²SCAN+rVV10": -0.77, "optB88-vdW": -0.81, "RPBE": 0.9, "range": "1.71 eV, 214% of their mean size (0.10 eV without RPBE)", "signs": "differ, but only by RPBE's"}, "in_rev-vdW-DF2": {"bonded": "Al to 7 Mo; C to 1 Mo; N to 1 Mo", "bonds_to_the_slab_Å": {"Al1–Mo(s)": [2.67, 2.69, 2.83, 2.84, 3.06, 3.11, 3.19], "C2–Mo(s)": [2.28], "N10–Mo(s)": [2.25]}, "own_bonds_Å": {"Al1–C2": 2.21, "Al1–N10": 1.95, "C6–N10": 1.48, "N10–C11": 1.48}, "bader_charge_e": -0.03, "bader_charges_e": {"Al1": 1.37, "C2": -0.68, "C6": 0.3, "N10": -1.34, "C11": 0.29}, "work_function_eV": {"clean": 4.27, "with_it": 3.75}, "d_band_centre_of_the_bonded_atoms_when_clean_eV": -0.17, "largest_move_of_a_slab_atom_Å": 0.13, "wavenumbers_cm-1": "76 106 117 140 161 184 215 227 242 264 267 272 350 392 409 505 530 590 894 1017 1076 1098 1130 1160 1202 1357 1370 1379 1402 1416 1431 1434 1450 2826 2871 2875 2912 2927 2933 2958 2967 2971", "poses_and_their_eV_above_it_on_the_structures_mesh": [["Al to 7 Mo; C to 1 Mo; N to 1 Mo", 0.0], ["Al to 4 Mo; N to 1 Mo", 0.94]], "structure_Å": "Al1 0.00 0.00 1.11; C2 -1.33 -1.31 2.30; H3 -1.12 -0.56 3.08; H4 -2.44 -1.32 2.25; H5 -0.97 -2.28 2.69; C6 2.16 0.95 2.89; H7 1.95 1.89 2.36; H8 3.25 0.87 3.05; H9 1.68 0.99 3.89; N10 1.65 -0.20 2.12; C11 1.87 -1.43 2.91; H12 1.37 -1.36 3.90; H13 2.94 -1.61 3.08; H14 1.46 -2.31 2.37; Mo(s) 0.08 0.04 -1.56; Mo(s) -2.43 0.54 -0.68; Mo(s) 0.90 -2.36 -0.71; Mo(s) 1.74 1.97 -0.70; Mo(s) -0.78 2.49 0.00; Mo(s) 2.62 -0.44 0.11; Mo(s) -1.61 -1.92 0.12"}, "run_times": ["a search for a fragment's poses with the learned potential PET-MAD (98 atoms): 925 s on 16 vCPUs (Intel Xeon).", "relaxations with a learned potential, and not DFT (98 atoms): 31 s on one shared H100.", "rev-vdW-DF2 relaxation of a slab, 4 runs (84 to 98 atoms): 71 to 532 s each on 16 vCPUs (AMD EPYC, Intel Xeon).", "rev-vdW-DF2 single point on a slab, with a search for lower electronic states, 3 runs (84 to 98 atoms): 73 to 2,371 s each on 16 vCPUs (AMD EPYC, Intel Xeon).", "r²SCAN+rVV10 single point on a slab, with a search for lower electronic states, 2 runs (84 to 98 atoms): 220 to 501 s each on 16 vCPUs (AMD EPYC, Intel Xeon).", "optB88-vdW single point on a slab, with a search for lower electronic states, 2 runs (84 to 98 atoms): 70 to 138 s each on 16 vCPUs (AMD EPYC).", "RPBE single point on a slab, with a search for lower electronic states, 2 runs (84 to 98 atoms): 80 to 265 s each on 16 vCPUs (AMD EPYC, Intel Xeon).", "rev-vdW-DF2 force constants of an adsorbate by finite differences in the DFT code, 3 runs (98 atoms): 566 to 993 s each on 16 vCPUs (AMD EPYC, Intel Xeon)."]}